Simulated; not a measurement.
{"series": "Crystals of Co with 1 ligand bound by 2 N, 2 ligands bound by 2 O", "what_changes": "the ligands, or the crystal's form", "about": "These values are gathered from the members' own records, and the series may have further members that aren't given here. A pair of members is compared in the methods that have both. The methods disagree on it if two put it in opposite orders, each by more than any stated margin, and it's otherwise too close to tell if one is within that margin. Signs are counted likewise. A percentage is null where the mean size is within the margin. Agreement between methods doesn't show that they're right.", "quantities": [{"quantity": "the static energy of sublimation, in kJ/mol", "methods_and_checks": ["Plane-wave PAW DFT in VASP 6.6.1, at 520 eV, without spin–orbit coupling. rev-vdW-DF2 relaxed the crystal, with its cell and in its starting symmetry unless a mode at Γ proved clearly unstable, and the free molecule. r²SCAN-D4, r²SCAN+rVV10 and, in all but the dearest crystals, PBE0-D4 are single points on those structures. The compound is taken to stay this crystal and to evaporate whole: melting, other crystal forms, the loss of a ligand and decomposition weren't calculated, so a value doesn't show that it can be sublimed. In a check against measurements, rev-vdW-DF2 met our marks for enthalpies and temperatures, but missed our mark for changes between like compounds. They're mostly halides, carbonyls, cyclopentadienyls and β-diketonates, with no amide or alkoxide. Some vibrations, single points and gases' shapes were redone after its first scores. On 69 measured crystals the enthalpy's mean error was 13% in rev-vdW-DF2, 13% in r²SCAN-D4, 19% in r²SCAN+rVV10 and 11% in PBE0-D4, with biases of +8%, +3%, +17% and +3%. Part of that is the measurements', as two of one compound differ by 13% on average, in the 39 that have several. In rev-vdW-DF2 the change between 92 like pairs was off by 14 kJ/mol (81% of its mean size), with the right sign in 40 of the 53 changes of 10 kJ/mol or more. On 29, the kelvins at which a measured pressure is reached were off by 8%, 12%, 8% and 12%, in that order of methods, and the pressures by a mean 1.0, 1.6, 1.0 and 1.7 powers of ten. For the 16 metal-organics, hypothetical packings included, log10 of the calculated pressure over the measured one averaged +1.2, +1.9, +0.1 and +2.4, and 9 M(acac)3's entropies of sublimation were 12 to 20% too high, which r²SCAN+rVV10's high enthalpies offset. Hypothetical packings were off by 24% in 25 enthalpies and 15% in 6 temperatures, in rev-vdW-DF2. The worst temperature, ZrBr4's, was off by -44%."], "members": [{"member": "Co(phen)(acac)2 (phen is c1cnc2c(c1)ccc1cccnc12; acac is CC(=O)C=C(C)[O-]) in Pbcn, COD 2232895", "rev-vdW-DF2": 173.5, "r²SCAN-D4": 174.0, "r²SCAN+rVV10": 192.1, "PBE0-D4": 176.9}, {"member": "Co(tmeda)(hfac)2 (tmeda is CN(C)CCN(C)C; hfac is FC(F)(F)C(=O)C=C([O-])C(F)(F)F) in P2_1/c, COD 4301073", "rev-vdW-DF2": 130.6, "r²SCAN-D4": 122.9, "r²SCAN+rVV10": 152.4, "PBE0-D4": 104.4}], "agreement": {"margin": 2.0, "all methods": {"on_each_member's_sign": {"agree": 2, "disagree": 0}, "on_each_pair's_order": {"agree": 1, "disagree": 0}}, "r²SCAN-D4 against rev-vdW-DF2": {"on_each_member's_sign": {"agree": 2, "disagree": 0}, "on_each_pair's_order": {"agree": 1, "disagree": 0}, "mean_difference": -3.6, "mean_absolute_difference_as_percent_of_the_mean_size": 2.7, "mean_absolute_difference_in_changes_between_members_as_percent_of_their_mean_size": 19.1}, "r²SCAN+rVV10 against rev-vdW-DF2": {"on_each_member's_sign": {"agree": 2, "disagree": 0}, "on_each_pair's_order": {"agree": 1, "disagree": 0}, "mean_difference": 20.2, "mean_absolute_difference_as_percent_of_the_mean_size": 13.3, "mean_absolute_difference_in_changes_between_members_as_percent_of_their_mean_size": 7.5}, "PBE0-D4 against rev-vdW-DF2": {"on_each_member's_sign": {"agree": 2, "disagree": 0}, "on_each_pair's_order": {"agree": 1, "disagree": 0}, "mean_difference": -11.4, "mean_absolute_difference_as_percent_of_the_mean_size": 9.7, "mean_absolute_difference_in_changes_between_members_as_percent_of_their_mean_size": 69.0}}}]}